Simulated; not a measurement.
{"formula": "Ti3SiC2", "space_group": "P6_3/mmc", "property": "dilute substitutional solute", "of": {"solute": "O", "on_the_site_of": "C"}, "method": {"name": "r²SCAN supercell, relaxed in a fixed cell and corrected for its strain", "program": "dft", "known_error": "In pure non-magnetic metals, plain r²SCAN missed 22 measured heats of solution by 0.13 eV on average and up to 0.5, 32 changes of volume by 0.6 Å³ and up to 3.8, with transition metals' the worst, and 18 bindings with a vacancy by 0.07 eV and up to 0.2, and all three heats at saturation were 0.3 to 0.7 eV too high; no compound was checked."}, "notes": ["One atom of O took the place of one of C in a supercell of 108 atoms that repeats every 9.2 Å, and the atoms were relaxed in the fixed cell.", "No site between the atoms was calculated. Each relaxation kept its starting symmetry, so a lower form with less would have been missed. Zero-point motion and the entropy of vibrations are left out."], "values": {"replaces": "C", "heat_of_solution_from_its_element_eV": -4.56, "chemical_potential_of_the_replaced_atom_for_that_heat_from_its_element_eV": -0.99, "heat_of_solution_at_saturation_eV": 0.61, "change_of_volume_Å3_per_solute_atom": -3.1}, "structure": {"cell": {"a": 3.067, "c": 17.68}, "sites": [["Ti", "2a", 0, 0, 0], ["Ti", "4f", "1/3", "2/3", 0.1349], ["Si", "2b", 0, 0, 0.25], ["C", "4f", "1/3", "2/3", 0.5725]], "relaxed_in": "r²SCAN", "starting_structure": "a measured one from the Crystallography Open Database"}, "ground_state": {"method": "r²SCAN", "program": "dft", "energy_above_hull_meV_per_atom": 0, "magnetic_order": "none"}, "notes_on_the_results": {"notes": ["Its heat of solution on C is −4.56 eV, counted from O₂ molecules, so dissolving it gives off heat. That is for the growth of the host that favours the solute most, with a chemical potential, counted from the element at 0 K, of −0.99 eV for C, in equilibrium with solid Ti₆C₅ from Alexandria and solid Ti₅Si₃C from the Materials Project. At saturation the heat on C is 0.61 eV, with chemical potentials, counted from the elements at 0 K, of −4.68 eV for O and −0.50 eV for C, in equilibrium with solid TiSi from the Materials Project and solid Ti₆C₅O (structure by analogy). The higher that is, the less dissolves there. The other elements' sites weren't calculated, and may be cheaper.", "Relaxing moves the nearest atoms: 6 Ti by 0.03 Å outwards on average. By the cell's stress and the host's bulk modulus, each atom of O would shrink the crystal by 3.1 Å³, or 26% of a mean atom's volume. No moment was put on the solute."]}, "run_times": {"this_property": ["Choice of a supercell: 1 s on 16 vCPUs (Intel Xeon).", "r²SCAN single point, 5 runs: from 6 s (12 atoms, 1,764 k-points) to 4.2 min (108 atoms, 196 k-points) on 16 vCPUs (AMD EPYC), summing to 6.6 min.", "r²SCAN relaxation in a fixed cell, 2 runs (108 atoms, 18 k-points): 77 s (4 steps) and 93 s (5 steps) on 16 vCPUs.", "Together these used 2.5 vCPU-hours.", "Its runs, timed or not, include those on the perfect crystal, but not any shared ones behind its elements' energies and its competing phases."]}}